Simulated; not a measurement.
{"material": "amorphous Zn₄₆Ga₃₂Sn₂₂ oxide", "family": "amorphous oxide semiconductors", "design": {"base": "Zn", "second": "Sn", "second_percent": 22, "third": "Ga", "third_percent": 32, "fourth": null, "fourth_percent": 0}, "nominal_atomic_percent": {"Ga": 13.45, "O": 57.98, "Sn": 9.24, "Zn": 19.33}, "method": "One cell of this glass, which learned potentials quenched from the melt and DFT then relaxed. One cell's values scatter about the glass's. Springs kept the hot anions from pairing. So fast a quench leaves more disorder than a real glass has, and the composition may really crystallise or unmix. VASP then calculated the cells in r²SCAN+rVV10 at one k-point, without spin. A cell counts as relaxed if no force is over 0.15 eV/Å. A learned potential proposes how the ions follow a strain or a field, and directions in which it slides are pinned. That can leave one cell's modulus a fifth too high. The moduli are Voigt's averages, an upper bound. Neighbours are counted within 1.32 times the cation's usual distance to its three nearest anions, and their means are over the cations. The mean bond length averages each kind of bond's median. The formation energy is from the elements' crystals and molecules, whose runs had their own cutoff and k-meshes, with no correction. The electrons' responses are plain r²SCAN's. The spectrum is of independent electrons on a finer mesh, with the empty bands raised by HSE06's shift. Tauc's line is fitted where α is 30,000 to 200,000 per cm, and no gap is given where it ends well below the cells' lowest transitions. The index is at 633 nm, from ε∞ in a finite field, with that spectrum's dispersion.", "check_against_measurements": {"summary": "Against measurements on dense films and bulk glasses of oxides and oxynitrides, this method's mean error, and its root-mean-square error in a change, were: density 1% low and 5% (45 cases); Young's modulus 18% low and 21% (29 cases); index 1% high and 3% (34 cases); dielectric constant κ 3% low and 37% (76 cases); Tauc gap 13% low and 23% (31 cases, and 1 with no value). Over amorphous materials of all sorts, they were 1% high and 2% for 50 bond lengths, and 1% high and 13% for 53 coordination numbers. No formation energy or thermal conductivity was compared.", "properties": {"density": {"bar": "met", "least_change_taken_as_resolved": "12%"}, "Young's modulus": {"bar": "missed, with an error in a change of 21% (23% among films), against a bar of 11% and 64% for predicting no change", "least_change_taken_as_resolved": "26%"}, "refractive index": {"bar": "missed, with an error in a change of 4.1% among films, against a bar of 3.5% and 19% for predicting no change", "least_change_taken_as_resolved": "7%"}, "dielectric constant κ": {"bar": "missed, with an error in a change of 37% (45% among films), against a bar of 15% and 90% for predicting no change", "least_change_taken_as_resolved": "57%"}, "mean bond length": {"bar": "missed, with an error in a change of 2.7% among films, against a bar of 2% and 22% for predicting no change", "least_change_taken_as_resolved": "4%"}, "mean coordination number": {"bar": "missed, with an error in a change of 13% (15% among films), against a bar of 10% and 69% for predicting no change", "least_change_taken_as_resolved": "17%"}}}, "atoms_in_the_cell": {"Ga": 14, "O": 59, "Sn": 9, "Zn": 20}, "density_g_per_cm3": 5.864, "youngs_modulus_gpa": 107.181, "mean_coordination": 4.791, "mean_bond_length_angstrom": 1.995, "formation_energy_ev_per_atom": -1.758, "bulk_modulus_gpa": 106.684, "shear_modulus_gpa": 40.216, "failures": [], "structure_from_the_learned_potential": {"cubic_cell_side_angstrom": 10.704, "positions_angstrom": {"Ga": [[9.705, 4.851, 2.539], [9.457, 3.643, 9.909], [6.918, 0.692, 2.552], [1.352, 10.073, 0.956], [7.068, 8.8, 1.354], [7.482, 5.972, 0.456], [9.06, 2.368, 4.174], [1.545, 2.247, 9.794], [0.871, 10.281, 4.347], [4.247, 10.095, 10.339], [5.246, 2.365, 7.874], [8.897, 5.427, 7.847], [6.083, 1.047, 5.474], [3.292, 1.725, 4.723]], "O": [[5.563, 3.044, 9.597], [0.548, 0.227, 2.524], [10.605, 5.73, 1.191], [4.461, 3.954, 7.326], [0.987, 5.954, 9.463], [6.0, 1.832, 3.829], [9.838, 6.29, 6.554], [8.605, 8.843, 2.503], [7.385, 7.548, 4.798], [8.889, 5.422, 9.768], [2.262, 9.089, 4.014], [0.43, 8.366, 1.222], [4.94, 0.777, 0.602], [5.531, 8.735, 10.625], [4.688, 6.454, 5.955], [7.993, 4.765, 1.722], [7.952, 3.884, 4.27], [3.107, 9.37, 1.057], [10.286, 9.002, 4.718], [10.281, 3.177, 3.061], [8.273, 2.261, 9.541], [3.422, 5.738, 0.963], [1.805, 6.846, 6.54], [9.68, 3.71, 7.999], [0.166, 3.051, 0.11], [1.46, 4.178, 6.574], [2.175, 1.126, 0.398], [10.2, 8.287, 8.754], [2.597, 3.773, 9.498], [6.395, 7.035, 1.66], [8.836, 0.102, 7.884], [5.902, 0.65, 8.679], [4.827, 3.577, 1.674], [7.602, 10.584, 0.742], [0.99, 9.719, 7.01], [6.819, 2.278, 6.711], [3.962, 8.952, 6.193], [1.678, 1.011, 5.304], [3.835, 6.372, 8.674], [6.888, 10.145, 5.688], [9.959, 6.047, 3.917], [4.367, 7.753, 3.469], [6.143, 8.378, 7.847], [10.594, 10.586, 10.566], [6.053, 5.889, 9.979], [2.182, 3.502, 1.83], [5.967, 9.802, 2.723], [7.279, 5.424, 7.052], [2.263, 5.945, 3.963], [8.287, 7.688, 0.023], [9.74, 2.007, 5.841], [8.535, 0.713, 3.51], [7.218, 2.249, 1.535], [3.504, 0.811, 3.145], [5.391, 5.087, 3.69], [0.821, 1.457, 8.304], [3.272, 9.798, 8.85], [4.343, 1.227, 6.248], [3.458, 3.478, 4.43]], "Sn": [[6.541, 3.664, 2.815], [3.937, 9.59, 2.881], [6.613, 1.494, 10.43], [10.652, 10.272, 8.608], [8.632, 2.065, 7.501], [3.118, 7.445, 5.083], [10.365, 7.186, 10.444], [2.283, 5.29, 8.024], [3.426, 4.748, 2.803]], "Zn": [[5.926, 8.105, 5.94], [3.645, 1.957, 1.497], [4.463, 4.353, 10.475], [4.674, 7.071, 0.485], [1.563, 4.878, 0.411], [9.439, 10.403, 1.592], [4.067, 8.181, 8.062], [10.266, 7.803, 2.99], [0.127, 7.981, 6.709], [0.764, 2.16, 1.928], [0.706, 5.497, 5.285], [5.572, 5.54, 7.958], [8.317, 9.369, 4.442], [6.117, 6.91, 3.535], [2.852, 10.391, 6.956], [6.88, 7.794, 9.4], [8.306, 5.88, 5.229], [4.652, 4.566, 5.533], [0.861, 2.374, 6.529], [7.004, 10.096, 7.688]]}}, "structure_relaxed_by_dft": {"cubic_cell_side_angstrom": 10.675, "positions_angstrom": {"Ga": [[9.683, 4.827, 2.54], [9.442, 3.627, 9.896], [6.885, 0.686, 2.537], [1.368, 10.032, 0.947], [7.057, 8.773, 1.334], [7.447, 5.945, 0.448], [9.036, 2.344, 4.166], [1.553, 2.236, 9.766], [0.858, 10.251, 4.361], [4.253, 10.108, 10.287], [5.205, 2.361, 7.86], [8.868, 5.405, 7.829], [6.066, 1.049, 5.466], [3.285, 1.73, 4.705]], "O": [[5.567, 3.04, 9.573], [0.558, 0.22, 2.517], [10.574, 5.704, 1.183], [4.418, 3.962, 7.316], [0.958, 5.909, 9.425], [5.977, 1.842, 3.82], [9.802, 6.275, 6.536], [8.593, 8.802, 2.485], [7.371, 7.524, 4.79], [8.845, 5.396, 9.751], [2.248, 9.058, 3.992], [0.46, 8.323, 1.213], [4.956, 0.784, 0.647], [5.529, 8.73, 10.571], [4.667, 6.444, 5.967], [7.965, 4.763, 1.739], [7.935, 3.87, 4.275], [3.13, 9.324, 1.043], [10.252, 8.958, 4.711], [10.271, 3.159, 3.072], [8.265, 2.237, 9.522], [3.391, 5.747, 0.966], [1.801, 6.835, 6.53], [9.672, 3.693, 7.984], [0.183, 3.032, 0.13], [1.454, 4.174, 6.55], [2.211, 1.097, 0.373], [10.18, 8.255, 8.722], [2.612, 3.76, 9.471], [6.353, 7.012, 1.635], [8.806, 0.084, 7.87], [5.839, 0.622, 8.691], [4.829, 3.593, 1.66], [7.591, 10.559, 0.734], [0.98, 9.705, 6.962], [6.795, 2.267, 6.72], [3.955, 8.956, 6.156], [1.673, 1.019, 5.293], [3.801, 6.388, 8.684], [6.866, 10.112, 5.675], [9.937, 6.028, 3.911], [4.362, 7.713, 3.466], [6.112, 8.345, 7.812], [10.571, 10.55, 10.536], [6.017, 5.869, 9.935], [2.188, 3.485, 1.836], [5.956, 9.755, 2.729], [7.249, 5.384, 7.025], [2.246, 5.938, 3.949], [8.267, 7.666, 0.01], [9.715, 1.977, 5.829], [8.514, 0.686, 3.495], [7.228, 2.256, 1.539], [3.505, 0.8, 3.136], [5.383, 5.081, 3.694], [0.797, 1.454, 8.281], [3.219, 9.8, 8.826], [4.323, 1.237, 6.254], [3.449, 3.483, 4.413]], "Sn": [[6.524, 3.659, 2.815], [3.93, 9.549, 2.871], [6.607, 1.499, 10.411], [10.629, 10.232, 8.58], [8.618, 2.048, 7.489], [3.103, 7.429, 5.071], [10.336, 7.16, 10.412], [2.285, 5.279, 7.998], [3.422, 4.759, 2.793]], "Zn": [[5.903, 8.109, 5.901], [3.641, 1.97, 1.499], [4.464, 4.369, 10.434], [4.624, 7.083, 0.454], [1.56, 4.857, 0.409], [9.422, 10.383, 1.594], [4.031, 8.184, 8.033], [10.259, 7.773, 2.979], [0.113, 7.961, 6.67], [0.776, 2.142, 1.939], [0.693, 5.482, 5.26], [5.541, 5.561, 7.918], [8.291, 9.333, 4.425], [6.127, 6.892, 3.513], [2.841, 10.394, 6.93], [6.869, 7.769, 9.355], [8.268, 5.848, 5.218], [4.646, 4.559, 5.52], [0.862, 2.378, 6.512], [6.969, 10.066, 7.682]]}}, "run_times": ["melt and quench on the learned potential PET-MAD-S 1.6 (with VASP's single points, to correct its pressure), 6 runs (98 to 102 atoms): 2,088 to 9,646 s each on 16 vCPUs (AMD EPYC, Intel Xeon).", "r²SCAN+rVV10 relaxation in VASP, 6 runs (98 to 102 atoms): 708 to 1,256 s each on 16 vCPUs (AMD EPYC, Intel Xeon).", "r²SCAN response to a field in VASP, 4 runs (98 to 102 atoms): 2,532 to 3,467 s each on 16 vCPUs (AMD EPYC).", "r²SCAN+rVV10 force constants in VASP, 4 runs (98 to 102 atoms): 1,656 to 2,167 s each on 16 vCPUs (AMD EPYC, Intel Xeon).", "r²SCAN+rVV10 elastic constants in VASP, 6 runs (98 to 102 atoms): 2,486 to 8,417 s each on 16 vCPUs (AMD EPYC).", "HSE06 levels in VASP, 4 runs (98 to 102 atoms): 314 to 389 s each on 16 vCPUs (AMD EPYC, Intel Xeon).", "r²SCAN optical spectrum in VASP, 4 runs (98 to 102 atoms): 1,109 to 2,379 s each on 16 vCPUs (AMD EPYC, Intel Xeon)."]}